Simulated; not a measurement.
{"formula": "RhSb", "space_group": "Pnma", "property": "electric field gradients and quadrupole couplings", "method": {"name": "r²SCAN", "program": "dft", "known_error": "In our tests on 74 crystals, 83 quadrupole couplings of various elements lay typically 10% from the measured ones, and within 25% four times in five, though small ones can be far off."}, "notes": ["The gradients are for atoms at rest. Vzz is the tensor's principal value of largest size. A coupling is the size of eQVzz/h, for the isotope's tabulated quadrupole moment Q (Stone, IAEA, INDC(NDS)-0833, 2021).", "Spin–orbit coupling is left out, which can move the gradients at and beside Sb. In our tests it moved some heavy elements' by next to nothing, and Bi's in Bi₂Se₃ by over half."], "caution": "Some of these results are doubtful; see the notes after them.", "structure": {"cell": {"a": 6.005, "b": 3.876, "c": 6.403}, "sites": [["Rh", "4c", 0.0051, 0.25, 0.1961], ["Sb", "4c", 0.1978, 0.25, 0.5901]], "relaxed_in": "r²SCAN", "starting_structure": "a measured one from the Crystallography Open Database"}, "values": {"sites": {"Rh": {"Vzz_1e21_V_per_m2": -1.14, "asymmetry": 0.6}, "Sb": {"Vzz_1e21_V_per_m2": 13.4, "asymmetry": 0.73, "Vzz_axis": "at 88° to its shortest bond (to Rh)", "isotope": "121Sb", "quadrupole_coupling_size_MHz": 176, "highest_NQR_line_MHz": 48.7}}}, "ground_state": {"method": "r²SCAN", "program": "dft", "energy_above_hull_meV_per_atom": 0, "magnetic_order": "none"}, "notes_on_the_results": {"notes": ["By Löwdin's projections, Sb's p orbital along the axis of Vzz holds 1.02 electrons, and the two across it 1.11 each on average. These counts move charge from anions to cations, so they compare only between sites with like neighbours, and to about 0.03 electron. So small an imbalance says little about the gradient.", "At Rh, a coarser mesh of k-points may change the gradient by up to a quarter, or by 0.04 × 10²¹ V/m² where it is small."]}, "run_times": {"this_property": ["r²SCAN single point with electric field gradients, 2 runs (8 atoms): 13 s (1,260 k-points) and 17 s (2,700 k-points) on 16 vCPUs (AMD EPYC).", "r²SCAN single point (8 atoms, 600 k-points): 20 s on 4 vCPUs (AMD EPYC).", "Together these used 9.3 vCPU-minutes."]}}